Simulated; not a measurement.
{"formula": "Ca3ZnSi2", "space_group": "Pnma", "property": "relaxed structure and formation energy", "method": {"name": "r²SCAN", "program": "dft", "known_error": "On alloys and other crystals with few anions or none in our tests, it missed measured formation enthalpies by 0.05 eV per atom and volumes by 1.5% on average. Its competing phases and elements may have used any of our builds. Put on one zero, their energies agreed within 0.13 meV per atom in nine of ten, but about one magnetic run in fifty ended in another state."}, "notes": ["A learned potential took the relaxation's first steps, and DFT finished it. No distortion of lower symmetry was looked for, except any that an order of spins or orbitals brings, so the crystal may be unstable against one.", "The hull is built from a list of measured and predicted phases of these elements, in the same method. Most of those were relaxed by a learned potential and then loosely by DFT, which in a few left the potential's cell as it was.", "The states at the Fermi level are averaged over about 0.1 eV.", "A label such as Ca1 counts that element's sites, in the structure's order.", "The formation energy is relative to fcc Ca, hcp Zn and diamond Si.", "Our list of phases has no other structure of this formula, so none was compared."], "structure": {"cell": {"a": 11.727, "b": 4.28, "c": 11.918}, "sites": [["Ca", "4c", 0.0589, 0.25, 0.1185], ["Ca", "4c", 0.1996, 0.25, 0.8123], ["Ca", "4c", 0.374, 0.25, 0.0611], ["Zn", "4c", 0.1294, 0.25, 0.3703], ["Si", "4c", 0.3056, 0.25, 0.4878], ["Si", "4c", 0.468, 0.25, 0.8166]], "relaxed_in": "r²SCAN", "before_relaxation": {"source": "a calculated one from the Alexandria database", "space_group": "Pnma", "cell": {"a": 11.79, "b": 4.258, "c": 12.003}, "sites": [["Ca", "4c", 0.0586, 0.25, 0.1194], ["Ca", "4c", 0.1998, 0.25, 0.8088], ["Ca", "4c", 0.3745, 0.25, 0.061], ["Zn", "4c", 0.1298, 0.25, 0.3701], ["Si", "4c", 0.3062, 0.25, 0.4885], ["Si", "4c", 0.4691, 0.25, 0.8165]]}}, "values": {"formation_energy_eV_per_atom": -0.49, "energy_above_hull_meV_per_atom": 47, "cohesive_energy_eV_per_atom": 3.33, "band_gap_eV": 0.0, "states_at_fermi_level_per_eV_per_atom": 0.32, "unenhanced_sommerfeld_coefficient_mJ_per_K2_per_mol_of_atoms": 0.76, "density_g_per_cm3": 2.68, "volume_Å3_per_atom": 24.92, "magnetic_order": "none", "dimensions_of_bonding": 3, "is_polar": false, "nearest_neighbours_Å": {"Zn–Si": 2.5, "Ca–Si": 2.99, "Ca–Zn": 3.01}, "neighbours": {"Ca1": "5 Si (2 at 3.09, 2 at 3.20 and 1 at 3.23 Å), 1 Zn at 3.11 Å and 5 Ca (1 at 3.76 and 4 at 3.80 Å)", "Ca2": "4 Si (2 at 2.99, 1 at 3.12 and 1 at 3.15 Å), 2 Zn at 3.01 Å and 5 Ca (1 at 3.60, 2 at 3.78 and 2 at 3.80 Å)", "Ca3": "3 Zn (1 at 3.10 and 2 at 3.12 Å), 5 Si (1 at 3.12, 2 at 3.13 and 2 at 3.18 Å) and 4 Ca (1 at 3.60, 1 at 3.76 and 2 at 3.78 Å)", "Zn": "3 Si (1 at 2.50 and 2 at 2.51 Å) and 6 Ca at 3.01 to 3.12 Å", "Si1": "1 Zn at 2.50 Å and 7 Ca at 2.99 to 3.23 Å", "Si2": "2 Zn at 2.51 Å (117° apart) and 7 Ca at 3.12 to 3.20 Å"}, "lowest_mixture_of_other_formulas": [{"formula": "Ca2Si", "space_group": "Pnma", "share_of_atoms": 0.5, "formation_energy_eV_per_atom": -0.544, "structure_is_from": "the Materials Project"}, {"formula": "CaZnSi", "space_group": "P6_3/mmc", "share_of_atoms": 0.5, "formation_energy_eV_per_atom": -0.53, "structure_is_from": "the Materials Project"}], "energy_above_that_mixture_meV_per_atom": 47}, "notes_on_the_results": {"notes": ["The relaxed crystal is itself among the listed phases, one from Alexandria.", "No moments survive from a start with parallel spins. The first, coarse run had moments, which died in the relaxation."]}, "run_times": {"relaxation_and_ground_state": ["The learned potential PET-MAD, first guess at the structure, which DFT may not use (24 atoms): 11 s on 4 vCPUs (AMD EPYC).", "r²SCAN single point (24 atoms, 20 k-points, spin-polarised): 37 s on 4 vCPUs (AMD EPYC).", "r²SCAN single point, 3 runs (24 atoms): from 11 s (72 k-points, light settings) to 16 s (72 k-points, spin-polarised, light settings) on 16 vCPUs (AMD EPYC), summing to 43 s.", "r²SCAN relaxation (24 atoms, 84 k-points, spin-polarised, 7 steps): 84 s on 16 vCPUs (AMD EPYC).", "r²SCAN single point with band energies (24 atoms, 84 k-points, bands at 94 k-points): 32 s on 16 vCPUs (AMD EPYC).", "Together these used 46 vCPU-minutes."]}}